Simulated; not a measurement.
{"formula": "Si64F", "space_group": "P-43m", "property": "electric field gradients and quadrupole couplings", "method": {"name": "r²SCAN", "program": "dft", "known_error": "In our tests on 74 crystals, 83 quadrupole couplings of various elements lay typically 10% from the measured ones, and within 25% four times in five, though small ones can be far off."}, "notes": ["The gradients are for atoms at rest. Vzz is the tensor's principal value of largest size. A site's number counts its element's sites in the structure's order."], "caution": "Some of these results are doubtful; see the notes after them.", "values": {"sites": {"Si1": {"Vzz_1e21_V_per_m2": 2.01, "asymmetry": 0.0, "Vzz_axis": "along ⟨111⟩ (along its bonds to F and Si)"}, "Si2": {"Vzz_1e21_V_per_m2": -1.53, "asymmetry": 0.0, "Vzz_axis": "along ⟨111⟩ (towards a neighbouring Si)"}, "Si3": {"Vzz_1e21_V_per_m2": -0.05, "asymmetry": 0.0, "Vzz_axis": "along ⟨111⟩ (towards a neighbouring Si)"}, "Si4": {"Vzz_1e21_V_per_m2": 0.12, "asymmetry": 0.0, "Vzz_axis": "along ⟨111⟩ (towards a neighbouring Si)"}, "Si5": {"Vzz_1e21_V_per_m2": -0.32, "asymmetry": 0.82, "Vzz_axis": "along ⟨100⟩"}, "Si6": {"Vzz_1e21_V_per_m2": 0.14, "asymmetry": 0.95, "Vzz_axis": "along ⟨110⟩"}, "Si7": {"Vzz_1e21_V_per_m2": 0.02}, "Si8": {"Vzz_1e21_V_per_m2": -0.41, "asymmetry": 0.62, "Vzz_axis": "along ⟨111⟩ (towards a neighbouring Si)"}, "Si9": {"Vzz_1e21_V_per_m2": -0.23, "asymmetry": 0.05, "Vzz_axis": "along ⟨111⟩ (towards a neighbouring Si)"}, "F": {"Vzz_1e21_V_per_m2": 0.0}}}, "structure": {"cell": {"a": 10.904}, "sites": [["Si", "4e", 0.1237, 0.1237, 0.1237], ["Si", "4e", 0.2492, 0.2492, 0.2492], ["Si", "4e", 0.6252, 0.6252, 0.6252], ["Si", "4e", 0.7504, 0.7504, 0.7504], ["Si", "6f", 0.2532, 0, 0], ["Si", "6g", 0.2497, 0.5, 0.5], ["Si", "12h", 0.2509, 0.5, 0], ["Si", "12i", 0.1251, 0.1251, 0.6236], ["Si", "12i", 0.3748, 0.3748, 0.1256], ["F", "1a", 0, 0, 0]], "relaxed_in": "r²SCAN", "starting_structure": "a calculated one from the Open Quantum Materials Database"}, "ground_state": {"method": "r²SCAN", "program": "dft", "energy_above_hull_meV_per_atom": 49, "magnetic_order": "none"}, "notes_on_the_results": {"notes": ["By Löwdin's projections, Si1's p orbital along the axis of Vzz holds 0.82 electrons, and the two across it 0.93 each on average; Si2's p orbital along the axis of Vzz holds 0.99 electrons, and the two across it 0.92 each on average; Si8's p orbital along the axis of Vzz holds 0.94 electrons, and the two across it 0.93 each on average. These counts move charge from anions to cations, so they compare only between sites with like neighbours, and to about 0.03 electron. In our tests an imbalance of under 0.2 electron followed the gradient poorly.", "At Si7 the asymmetry comes out as 0.66, with Vzz at 38° to its shortest bond (to Si). Only Vzz is given as a value, and it shows only that the gradient is near zero, since in a metal so small a one may be mostly the k-mesh's noise.", "Where the asymmetry is near 1, Vzz's sign and axis say little.", "The remaining notes are on the crystal's structure and ground state.", "The ground state's Fermi level lies about 0.3 eV below a gap of about 0.8 eV, with 1 hole between them for every 65 atoms."]}, "run_times": {"this_property": ["r²SCAN single point with electric field gradients, 2 runs (65 atoms): 11 s (54 k-points) and 39 s (5×5×5 k-mesh) on 16 vCPUs.", "r²SCAN single point (65 atoms, 256 k-points): 1.7 min on 16 vCPUs (Intel Xeon).", "Together these used 40 vCPU-minutes."]}}